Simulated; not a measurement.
{"formula": "C10H10Br2Cl6N2Sn", "space_group": "P2_1/c", "property": "relaxed structure and formation energy", "method": {"name": "r²SCAN+rVV10", "program": "dft", "known_error": "On molecular and organic crystals with hydrogen in our tests, none with a Hubbard U, it put 14 formation energies 0.1 eV per atom below their measured enthalpies, and made volumes 5% too small, on average. Its competing phases and elements may have used any of our builds. Put on one zero, their energies agreed within 0.13 meV per atom in nine of ten, but about one magnetic run in fifty ended in another state."}, "notes": ["The values with spin–orbit coupling rest on a further run, with no atom moved. All the others leave it out.", "The hull is built from a list of measured and predicted phases of these elements, in the same method. Most of those were relaxed by a learned potential and then loosely by DFT, which in a few left the potential's cell as it was.", "The formation energy leaves out zero-point energy, which matters with so much hydrogen, and in our tests those of compounds rich in N–H bonds lay 0.06 to 0.19 eV per atom below their measured enthalpies.", "The cohesive energy is relative to free atoms, and not to free molecules.", "An organic compound can lie far above the hull and still keep, since its bonds change only over high barriers.", "The groups are judged by their atoms' distances, and leave out bonds to metals.", "A label such as H1 counts that element's sites, in the structure's order.", "Our list of phases has no other structure of this formula, so none was compared.", "In a crystal of molecules, the gap in r²SCAN+rVV10 was typically 35 to 45% narrower than by G₀W₀ in our tests."], "structure": {"cell": {"a": 8.929, "b": 10.678, "c": 11.102, "beta": 118.15}, "sites": [["N", "4e", 0.2628, 0.1862, 0.4101], ["H", "4e", 0.1414, 0.1538, 0.3501], ["H", "4e", 0.2284, 0.1801, 0.7663], ["H", "4e", 0.2778, 0.7118, 0.382], ["H", "4e", 0.3915, 0.6151, 0.7988], ["H", "4e", 0.468, 0.6034, 0.6005], ["Sn", "2a", 0, 0, 0], ["C", "4e", 0.3199, 0.2195, 0.8628], ["C", "4e", 0.3613, 0.1278, 0.5285], ["C", "4e", 0.4093, 0.7402, 0.4412], ["C", "4e", 0.4714, 0.663, 0.8936], ["C", "4e", 0.4855, 0.1799, 0.9366], ["Br", "4e", 0.2606, -0.0014, 0.5782], ["Cl", "4e", 0.0536, 0.5277, 0.3022], ["Cl", "4e", 0.0926, 0.7152, 0.5731], ["Cl", "4e", 0.2897, 0.0756, 0.1357]], "relaxed_in": "r²SCAN+rVV10", "before_relaxation": {"source": "a measured one from the Crystallography Open Database", "space_group": "P2_1/c", "cell": {"a": 9.084, "b": 10.683, "c": 11.403, "beta": 118.69}, "sites": [["N", "4e", 0.2641, 0.1873, 0.4109], ["H", "4e", 0.1614, 0.1643, 0.3631], ["H", "4e", 0.2525, 0.1797, 0.787], ["H", "4e", 0.3024, 0.7218, 0.3904], ["H", "4e", 0.4121, 0.621, 0.816], ["H", "4e", 0.4719, 0.618, 0.5881], ["Sn", "2a", 0, 0, 0], ["C", "4e", 0.3225, 0.2196, 0.8673], ["C", "4e", 0.3594, 0.1285, 0.5264], ["C", "4e", 0.4145, 0.7444, 0.4409], ["C", "4e", 0.4787, 0.6612, 0.8968], ["C", "4e", 0.4854, 0.183, 0.9409], ["Br", "4e", 0.2555, 0.001, 0.5726], ["Cl", "4e", 0.0538, 0.5328, 0.3112], ["Cl", "4e", 0.0889, 0.7124, 0.5745], ["Cl", "4e", 0.2855, 0.0732, 0.1337]]}}, "values": {"formation_energy_eV_per_atom": -0.337, "energy_above_hull_meV_per_atom": 195, "cohesive_energy_eV_per_atom": 4.35, "band_gap_eV": 3.39, "gap_is_direct": true, "least_direct_gap_eV": 3.39, "density_g_per_cm3": 2.31, "volume_Å3_per_atom": 15.05, "magnetic_order": "none", "formation_energy_with_spin_orbit_eV_per_atom": -0.336, "band_gap_with_spin_orbit_eV": 3.39, "least_direct_gap_with_spin_orbit_eV": 3.39, "covalent_groups_of_non_metals_per_formula_unit": {"C5H5BrN": 2}, "dimensions_of_bonding": 0, "is_polar": false, "nearest_neighbours_Å": {"N–H": 1.03, "H–C": 1.08, "N–C": 1.34, "C–Br": 1.87, "H–Cl": 2.22, "Sn–Cl": 2.44}, "neighbours": {"N": "1 H at 1.03 Å and 2 C at 1.34 Å (C–N–C 123°)", "H1": "1 N at 1.03 Å, facing 1 Cl at 2.22 Å (N–H···Cl 155°)", "H2, H3, H4 and H5": "1 C at 1.08 Å", "Sn": "6 Cl (2 at 2.44, 2 at 2.45 and 2 at 2.48 Å) [SnCl₆ octahedron]", "C1": "1 H at 1.08 Å, 1 N at 1.34 Å and 1 C at 1.38 Å (N–C–C 120°)", "C2": "1 N at 1.34 Å, 1 C at 1.38 Å (N–C–C 120°) and 1 Br at 1.87 Å", "C3, C4 and C5": "1 H at 1.08 Å and 2 C at 1.38 to 1.39 Å (C–C–C 118 to 121°)", "Br": "1 C at 1.87 Å", "Cl1": "1 H at 2.22 Å (bonded to another atom) and 1 Sn at 2.48 Å", "Cl2 and Cl3": "1 Sn at 2.44 to 2.45 Å"}, "lowest_mixture_of_other_formulas": [{"formula": "(NH4)2SnCl6", "space_group": "Fm-3m", "share_of_atoms": 0.366, "formation_energy_eV_per_atom": -0.899, "structure_is_from": "the Materials Project"}, {"formula": "C", "share_of_atoms": 0.323}, {"formula": "(NH4)2SnBr6", "space_group": "Fm-3m", "share_of_atoms": 0.183, "formation_energy_eV_per_atom": -0.666, "structure_is_from": "OQMD"}, {"formula": "HCl", "space_group": "Cmc2_1", "share_of_atoms": 0.129, "formation_energy_eV_per_atom": -0.632, "structure_is_from": "the Materials Project"}], "energy_above_that_mixture_meV_per_atom": 195}, "measured": ["Measured at an unlisted temperature: a = 9.084 Å, b = 10.683 Å, c = 11.403 Å and β = 118.69° (source paper unknown; COD 2218047). The relaxed volume is 3.9% smaller. In the measured cell, the relaxed fractional coordinates put every atom but H within 0.12 Å of its measured place, and every H within 0.24 Å. A measured place of H is often rough, above all where it was found with X-rays, which hardly see H and put it too near the atom that it is bonded to. One C atom's nearest C in the measured crystal lies at 1.35 Å, and in the relaxed one those two lie 1.38 Å apart. Either the calculation or the measurement may be at fault, since published coordinates are often much less sure than the cell."], "notes_on_the_results": {"notes": ["DFT reaches this structure both by itself and after a learned potential has taken the relaxation's first steps. No distortion of lower symmetry was looked for, except any that an order of spins or orbitals brings, so the crystal may be unstable against one.", "The strongest bonds, judged by their lengths, form separate C₅H₅NBr and SnCl₆ groups, and the shortest contact between those is H–Cl at 2.22 Å. Between atoms other than H it is N–Cl at 3.18 Å.", "The formation energy is relative to N₂ molecules, H₂ molecules, grey Sn, graphite, solid Br₂ and Cl₂ molecules.", "No moments survive from a start with parallel spins.", "The band gap is direct, at Γ."]}, "run_times": {"relaxation_and_ground_state": ["The learned potential PET-MAD, first guess at the structure, which DFT may not use (62 atoms): 32 s on 4 vCPUs (AMD EPYC).", "r²SCAN+rVV10 single point, 3 runs (62 atoms): from 13 s (12 k-points, spin-polarised) to 15 s (6 k-points) on 16 vCPUs, summing to 43 s.", "r²SCAN+rVV10 relaxation, 3 runs (62 atoms): from 22 s (6 k-points, 8 steps) to 80 s (12 k-points, 11 steps) on 16 vCPUs, summing to 2.1 min.", "r²SCAN+rVV10 single point with band energies, 2 runs (62 atoms, 12 k-points): 19 s (bands at 5 k-points) and 47 s (bands at 59 k-points) on 16 vCPUs (Intel Xeon).", "r²SCAN+rVV10+SOC single point with band energies (62 atoms, 6 k-points, bands at 13 k-points): 23 s on 16 vCPUs (AMD EPYC).", "Together these used 70 vCPU-minutes."]}}